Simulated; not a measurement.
{"formula": "Li4Fe3V3W2O16", "space_group": "P1", "property": "orbital make-up of the electronic states", "method": {"name": "r²SCAN+U (U = 2.5 eV on Fe, 1 eV on V and 3 eV on W), with Löwdin's projections of the states", "program": "our DFT code", "known_error": "In our tests on eleven compounds of Cr to Ni, VASP's U, which acts on other orbitals than our DFT code's, gave the d states 1 to 9 points more of the valence edge, in one made the lowest empty state another band's, and moved the d states' centre up by up to 0.4 eV and the anion's p down by up to 0.6 in the five where those were compared, while another choice of orbitals often changes a share by 10 to 60% of itself."}, "notes": ["Our DFT code projects the states on free atoms' orbitals, made orthogonal by Löwdin's method, and our own script averages over energy, so counts and shares are approximate.", "A shell's centre is the mean energy of the middle 80% of its filled states, over all its element's atoms, and its marks are the means around their 10% and 90% points. Its count includes its share of the bonds, so a formally empty shell has one too.", "What a shell has below the lowest energy that is counted, as in the 2s bands of N, O and F, is left out, so its count can be short.", "Energies are from the valence-band top, and states are counted down to −12 eV. A shell may have gaps between its marks, so its centre is a mean and needn't be a level. Weight in a distant band can pull a mark far out, and the centre too.", "The U lowers the filled states of the shell that it acts on and raises the empty ones, so these figures depend on its size.", "The shares of the highest filled and the lowest empty state are means over any states that are degenerate with them. Those within 0.3 eV can differ, since a flatter band nearby can outweigh that state.", "The rest of the states lies in shells that aren't named, such as most elements' outer s, or in no orbital, as between the atoms. Most metals' empty p shells aren't projected on, so their neighbours' counts and shares take in part of that weight.", "These states are calculated without spin–orbit coupling, which would split W 5d.", "The remaining notes are on the crystal's structure and ground state.", "In our tests on oxides, the gap in r²SCAN with a U missed measured ones by 0.5 eV on average, and was about as often too wide as too narrow.", "r²SCAN+U can choose the wrong magnetic order, or give one to a crystal that really has none."], "caution": "The crystal's structure or ground state is in some doubt; see the notes after the results.", "structure": {"cell": {"a": 5.89, "b": 5.915, "c": 9.733, "alpha": 90.37, "beta": 90.6, "gamma": 119.67}, "sites": [["Li", "1a", 0, 0, 0], ["Li", "1a", 0.0151, 0.0076, 0.504], ["Li", "1a", 0.3398, 0.6646, 0.4226], ["Li", "1a", 0.67, 0.3276, 0.9237], ["Fe", "1a", 0.1784, 0.8284, 0.7278], ["Fe", "1a", 0.67, 0.835, 0.7269], ["Fe", "1a", 0.8239, 0.6523, 0.2306], ["V", "1a", 0.1922, 0.3468, 0.7353], ["V", "1a", 0.3516, 0.1708, 0.2284], ["V", "1a", 0.8403, 0.171, 0.2297], ["W", "1a", 0.3324, 0.6671, 1.0018], ["W", "1a", 0.6778, 0.3377, 0.5045], ["O", "1a", 0.0111, 0.0038, 0.8137], ["O", "1a", 0.0427, 0.5005, 0.8769], ["O", "1a", 0.1725, 0.8169, 0.1083], ["O", "1a", 0.1856, 0.3385, 0.1108], ["O", "1a", 0.3379, 0.6613, 0.6261], ["O", "1a", 0.3677, 0.1924, 0.5986], ["O", "1a", 0.4731, 0.5014, 0.8712], ["O", "1a", 0.4883, 0.954, 0.8868], ["O", "1a", 0.5259, 0.0435, 0.3595], ["O", "1a", 0.5267, 0.4788, 0.3598], ["O", "1a", 0.6626, 0.8204, 0.1092], ["O", "1a", 0.6703, 0.3228, 0.1226], ["O", "1a", 0.8401, 0.6593, 0.5836], ["O", "1a", 0.8532, 0.1947, 0.5971], ["O", "1a", 0.9657, 0.47, 0.3563], ["O", "1a", 1.0129, 1.0009, 0.3174]], "relaxed_in": "r²SCAN+U (U = 2.5 eV on Fe, 1 eV on V and 3 eV on W)", "starting_structure": "a calculated one from the Materials Project"}, "values": {"filled_shells": {"Fe 3d": {"electrons_per_atom": 6.0, "centre_eV": -4.56, "lower_mark_eV": -8.0, "upper_mark_eV": -0.9}, "V 3d": {"electrons_per_atom": 3.1, "centre_eV": -2.65, "lower_mark_eV": -6.3, "upper_mark_eV": -0.3}, "W 5d": {"electrons_per_atom": 3.0, "centre_eV": -6.38, "lower_mark_eV": -7.4, "upper_mark_eV": -3.4}, "O 2p": {"electrons_per_atom": 5.0, "centre_eV": -4.59, "lower_mark_eV": -6.9, "upper_mark_eV": -2.7}}, "shares_within_0.3_eV_of_the_valence_band_top_percent": {"V 3d": 64, "O 2p": 21, "Fe 3d": 12, "W 5d": 1, "the rest": 2}, "shares_within_0.3_eV_of_the_conduction_band_bottom_percent": {"Fe 3d": 41, "V 3d": 39, "O 2p": 9, "W 5d": 9, "the rest": 2}, "shares_of_the_highest_filled_state_percent": {"V 3d": 67, "O 2p": 27, "Fe 3d": 3, "W 5d": 1, "the rest": 2}, "shares_of_the_lowest_empty_state_percent": {"V 3d": 45, "Fe 3d": 37, "O 2p": 9, "W 5d": 7, "the rest": 2}, "other_spins_edge_below_the_valence_band_top_eV": 0.43, "other_spins_edge_above_the_conduction_band_bottom_eV": 0.78, "top_and_bottom_have_opposite_spins": false}, "ground_state": {"method": "r²SCAN+U", "program": "our DFT code", "energy_above_hull_meV_per_atom": 43, "magnetic_order": "ferrimagnetic", "kind_of_order_is_decided_in_this_method": false}, "notes_on_the_results": {"notes": ["The remaining notes are on the crystal's structure and ground state.", "The magnetic order is undecided, since the lowest states are too close to rank with confidence.", "The electrons with a U may settle in several states, and this is the lowest that a search found in this cell."]}, "run_times": {"this_property": ["Our DFT code, r²SCAN+U single point with density of states (28 atoms, 108 k-points, 726-point k-mesh for the density of states, spin-polarised): 5.5 min on 16 vCPUs (AMD EPYC)."]}}